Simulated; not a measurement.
{"formula": "Bi2O2(SO3)", "space_group": "P1", "property": "shifts of the vibrations at Γ with pressure", "method": {"name": "harmonic modes at Γ, from force constants by perturbation theory in r²SCAN, in cells with 2% less and more volume, with the shape and atoms relaxed", "program": "The DFT code, with our own scripts for the modes and their slopes", "known_error": "In our tests on 14 insulators without moments, half of 62 measured slopes, all under 10 cm⁻¹ per GPa, were met within 0.4, and nine in ten within 1.1."}, "notes": ["A Grüneisen parameter is −d ln ν/d ln V, and a slope is that times the frequency over the bulk modulus, both at zero pressure and 0 K.", "In our tests, two codes' Grüneisen parameters differed by up to 0.15 for lines above 170 cm⁻¹, and mostly by up to 0.4 for those from 90 to 150, and none under 90 was compared. For a line near 90 cm⁻¹ that pressure softens fast, they were −5.9 and −4.4.", "Polar modes are taken at their transverse frequencies.", "The cell's angles change too, so the axes' changes needn't add up to the volume's.", "Wavevectors q are in the reciprocal axes of the conventional cell.", "The vibrations are calculated without spin–orbit coupling, which can shift them with such heavy atoms.", "The remaining notes are on the crystal's structure and ground state.", "With spin–orbit coupling a gap in r²SCAN is usually too narrow, so it needn't be nearer the real one than the gap without."], "caution": "Some of these results are doubtful; see the notes after them.", "structure": {"cell": {"a": 4.154, "b": 4.244, "c": 6.966, "alpha": 105.49, "beta": 99.94, "gamma": 91.96}, "sites": [["Bi", "1a", 0, 0, 0], ["Bi", "1a", 0.4468, 0.3031, 0.6461], ["S", "1a", 0.7728, 0.5713, 0.3531], ["O", "1a", 0.1379, 0.5208, 0.3791], ["O", "1a", 0.5254, 0.8237, 0.8094], ["O", "1a", 0.644, 0.3762, 0.128], ["O", "1a", 0.7464, 0.9236, 0.355], ["O", "1a", 1.0029, 0.3303, 0.8113]], "relaxed_in": "r²SCAN", "starting_structure": "a calculated one from the Alexandria database"}, "values": {"highest_mode_slope_cm-1_per_GPa": -5.8, "highest_mode_gruneisen_parameter": -0.27, "least_gruneisen_parameter_of_modes_from_50_cm-1": -1.07, "modes": [{"frequency_cm-1": 64, "symmetry": "A", "allowed_in": "Raman and infrared", "gruneisen_parameter": 4.9, "slope_cm-1_per_GPa": 6.7, "kinetic_energy_and_motion": "Bi 70%, O 23%"}, {"frequency_cm-1": 80, "symmetry": "A", "allowed_in": "Raman and infrared", "gruneisen_parameter": -0.4, "slope_cm-1_per_GPa": -0.6, "kinetic_energy_and_motion": "Bi 44%, O 37%, S 19%"}, {"frequency_cm-1": 94, "symmetry": "A", "allowed_in": "Raman and infrared", "gruneisen_parameter": -0.1, "slope_cm-1_per_GPa": -0.2, "kinetic_energy_and_motion": "Bi 79%, O 16%"}, {"frequency_cm-1": 99, "symmetry": "A", "allowed_in": "Raman and infrared", "gruneisen_parameter": 1.1, "slope_cm-1_per_GPa": 2.4, "kinetic_energy_and_motion": "O 52%, Bi 27%, S 21%"}, {"frequency_cm-1": 106, "symmetry": "A", "allowed_in": "Raman and infrared", "gruneisen_parameter": 1.7, "slope_cm-1_per_GPa": 3.7, "kinetic_energy_and_motion": "O 61%, Bi 19%, S 19%; shifts SO₃ groups"}, {"frequency_cm-1": 139, "symmetry": "A", "allowed_in": "Raman and infrared", "gruneisen_parameter": 1.0, "slope_cm-1_per_GPa": 3.0, "kinetic_energy_and_motion": "Bi 85%"}, {"frequency_cm-1": 190, "symmetry": "A", "allowed_in": "Raman and infrared", "gruneisen_parameter": -1.07, "slope_cm-1_per_GPa": -4.3, "kinetic_energy_and_motion": "O 85%; stretches Bi–O"}, {"frequency_cm-1": 201, "symmetry": "A", "allowed_in": "Raman and infrared", "gruneisen_parameter": 0.88, "slope_cm-1_per_GPa": 3.8, "kinetic_energy_and_motion": "O 87%"}, {"frequency_cm-1": 205, "symmetry": "A", "allowed_in": "Raman and infrared", "gruneisen_parameter": 0.46, "slope_cm-1_per_GPa": 2.0, "kinetic_energy_and_motion": "O 90%; turns SO₃ groups"}, {"frequency_cm-1": 222, "symmetry": "A", "allowed_in": "Raman and infrared", "gruneisen_parameter": 1.29, "slope_cm-1_per_GPa": 6.0, "kinetic_energy_and_motion": "O 89%; turns SO₃ groups"}, {"frequency_cm-1": 295, "symmetry": "A", "allowed_in": "Raman and infrared", "gruneisen_parameter": 0.21, "slope_cm-1_per_GPa": 1.3, "kinetic_energy_and_motion": "O 86%"}, {"frequency_cm-1": 337, "symmetry": "A", "allowed_in": "Raman and infrared", "gruneisen_parameter": 1.56, "slope_cm-1_per_GPa": 11.1, "kinetic_energy_and_motion": "O 97%; stretches Bi–O"}, {"frequency_cm-1": 354, "symmetry": "A", "allowed_in": "Raman and infrared", "gruneisen_parameter": 0.72, "slope_cm-1_per_GPa": 5.4, "kinetic_energy_and_motion": "O 98%; stretches Bi–O"}, {"frequency_cm-1": 430, "symmetry": "A", "allowed_in": "Raman and infrared", "gruneisen_parameter": -0.05, "slope_cm-1_per_GPa": -0.5, "kinetic_energy_and_motion": "O 97%; stretches Bi–O"}, {"frequency_cm-1": 454, "symmetry": "A", "allowed_in": "Raman and infrared", "gruneisen_parameter": 0.24, "slope_cm-1_per_GPa": 2.3, "kinetic_energy_and_motion": "O 82%, S 17%; bends SO₃ groups"}, {"frequency_cm-1": 516, "symmetry": "A", "allowed_in": "Raman and infrared", "gruneisen_parameter": -0.17, "slope_cm-1_per_GPa": -1.8, "kinetic_energy_and_motion": "O 87%; bends SO₃ groups"}, {"frequency_cm-1": 522, "symmetry": "A", "allowed_in": "Raman and infrared", "gruneisen_parameter": -0.3, "slope_cm-1_per_GPa": -3.3, "kinetic_energy_and_motion": "O 94%; stretches Bi–O"}, {"frequency_cm-1": 626, "symmetry": "A", "allowed_in": "Raman and infrared", "gruneisen_parameter": 0.18, "slope_cm-1_per_GPa": 2.4, "kinetic_energy_and_motion": "O 64%, S 36%; bends SO₃ groups"}, {"frequency_cm-1": 862, "symmetry": "A", "allowed_in": "Raman and infrared", "gruneisen_parameter": 0.57, "slope_cm-1_per_GPa": 10.4, "kinetic_energy_and_motion": "O 63%, S 37%; stretches S–O antisymmetrically"}, {"frequency_cm-1": 926, "symmetry": "A", "allowed_in": "Raman and infrared", "gruneisen_parameter": 0.24, "slope_cm-1_per_GPa": 4.7, "kinetic_energy_and_motion": "O 69%, S 31%; stretches S–O"}, {"frequency_cm-1": 1013, "symmetry": "A", "allowed_in": "Raman and infrared", "gruneisen_parameter": -0.27, "slope_cm-1_per_GPa": -5.8, "kinetic_energy_and_motion": "O 66%, S 34%; stretches S–O"}], "bulk_modulus_GPa": 47, "percent_change_of_axes_for_1_percent_of_volume": {"a": 0.33, "b": 0.36, "c": 0.24}}, "ground_state": {"method": "r²SCAN", "program": "dft", "energy_above_hull_meV_per_atom": 102, "magnetic_order": "none"}, "notes_on_the_results": {"notes": ["Its harmonic spectrum, by frozen waves, has a mode of 52i cm⁻¹ at q = (1/2, 1/2, 1/2), so the crystal may distort at 0 K, and all of this is for the undistorted structure.", "The remaining notes are on the crystal's structure and ground state.", "Without spin–orbit coupling, a wide gap in r²SCAN of an oxide of Bi is typically within about 10% of the measured edge of absorption."]}, "run_times": {"this_property": ["r²SCAN relaxation in a fixed cell, 11 runs (8 atoms, 378 k-points): from 12 s (1 step) to 60 s (9 steps) on 16 vCPUs (AMD EPYC), summing to 6.1 min.", "r²SCAN DFPT Γ-point phonons with their ground state, 3 runs (8 atoms, 90 k-points): 10 to 13 s each on 16 vCPUs (AMD EPYC), summing to 35 s.", "Together these used 1.8 vCPU-hours."]}}